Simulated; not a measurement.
{"formula": "ThBrF3", "space_group": "Pnma", "property": "Bader charges", "method": {"name": "r²SCAN, with Bader's analysis of the density", "program": "our DFT code", "known_error": "In our tests on over 100 crystals, our DFT code's and VASP's mean charges of an element differed by 0.01 e in the median, and by about 0.3 e at most, in perchlorates, where our DFT code's match a calculation with all the electrons."}, "notes": ["A Bader charge is not an oxidation state: in a salt it's usually smaller, and in an alloy it also counts how the atoms share the space.", "Our own script averages the atoms' charges, and gives any maximum of the density on a bond between two like atoms of a non-metal or metalloid to those atoms.", "The values leave out spin–orbit coupling.", "The remaining notes are on the crystal's structure and ground state.", "The gap of a halide in r²SCAN is typically 25 to 35% too narrow, by our tests."], "structure": {"cell": {"a": 8.342, "b": 4.015, "c": 10.416}, "sites": [["Th", "4c", 0.1232, 0.25, 0.1515], ["Br", "4c", 0.1759, 0.25, 0.5017], ["F", "4c", 0.0357, 0.25, 0.9319], ["F", "4c", 0.3843, 0.25, 0.2405], ["F", "4c", 0.3566, 0.25, 0.7605]], "relaxed_in": "r²SCAN", "starting_structure": "a calculated one from the Alexandria database"}, "values": {"mean_charges_e": {"Th": 2.96, "Br": -0.63, "F": -0.78}, "mean_basin_volumes_Å3": {"Th": 17.2, "Br": 30.9, "F": 13.0}}, "ground_state": {"method": "r²SCAN", "program": "our DFT code", "energy_above_hull_meV_per_atom": 0, "magnetic_order": "none"}, "run_times": {"this_property": ["Our DFT code, r²SCAN single point with Bader charges (20 atoms, 120 k-points): 68 s on 4 vCPUs (Intel Xeon)."]}}